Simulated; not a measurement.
{"formula": "Tl4I3Br", "space_group": "P2/c", "property": "electric field gradients and quadrupole couplings", "method": {"name": "r²SCAN+rVV10", "program": "dft", "known_error": "In our tests on 74 crystals, 83 quadrupole couplings of various elements lay typically 10% from the measured ones, and within 25% four times in five, though small ones can be far off."}, "notes": ["The gradients are for atoms at rest. Vzz is the tensor's principal value of largest size. A coupling is the size of eQVzz/h, for the isotope's tabulated quadrupole moment Q (Stone, IAEA, INDC(NDS)-0833, 2021). A site's number counts its element's sites in the structure's order.", "Spin–orbit coupling is left out, which can move the gradients at and beside Tl and I. In our tests it moved some heavy elements' by next to nothing, and Bi's in Bi₂Se₃ by over half.", "We haven't compared a gradient at Tl1 and Tl2 with measurement, so the known error doesn't cover it.", "The remaining notes are on the crystal's structure and ground state.", "Without spin–orbit coupling, the gap in r²SCAN+rVV10 of a halide of Tl or Pb is typically about 10% too narrow.", "With spin–orbit coupling a gap in r²SCAN+rVV10 is usually too narrow, so it needn't be nearer the real one than the gap without."], "structure": {"cell": {"a": 8.402, "b": 9.72, "c": 8.421, "beta": 109.5}, "sites": [["Tl", "4g", 0.2558, 0.1344, 0.0087], ["Tl", "4g", 0.2635, 0.3798, 0.4975], ["I", "2e", 0, 0.1219, 0.25], ["I", "2e", 0, 0.6232, 0.25], ["I", "2f", 0.5, 0.8763, 0.25], ["Br", "2f", 0.5, 0.3792, 0.25]], "relaxed_in": "r²SCAN+rVV10", "starting_structure": "a calculated one from the Alexandria database"}, "values": {"sites": {"Tl1": {"Vzz_1e21_V_per_m2": 4.73, "asymmetry": 0.13}, "Tl2": {"Vzz_1e21_V_per_m2": -4.7, "asymmetry": 0.11}, "I1": {"Vzz_1e21_V_per_m2": 1.43, "asymmetry": 0.52, "isotope": "127I", "quadrupole_coupling_size_MHz": 23.7, "highest_NQR_line_MHz": 6.8}, "I2": {"Vzz_1e21_V_per_m2": 2.11, "asymmetry": 0.08, "isotope": "127I", "quadrupole_coupling_size_MHz": 35.1, "highest_NQR_line_MHz": 10.5}, "I3": {"Vzz_1e21_V_per_m2": -2.03, "asymmetry": 0.74, "isotope": "127I", "quadrupole_coupling_size_MHz": 33.7, "highest_NQR_line_MHz": 9.32}, "Br": {"Vzz_1e21_V_per_m2": 0.78, "asymmetry": 0.35, "Vzz_axis": "at 30° to its shortest bond (to Tl)", "isotope": "79Br", "quadrupole_coupling_size_MHz": 5.85, "highest_NQR_line_MHz": 2.98}}}, "ground_state": {"method": "r²SCAN+rVV10", "program": "dft", "energy_above_hull_meV_per_atom": 28, "magnetic_order": "none"}, "notes_on_the_results": {"notes": ["By Löwdin's projections, Br's p orbital along the axis of Vzz holds 1.78 electrons, and the two across it 1.79 each on average. These counts move charge from anions to cations, so they compare only between sites with like neighbours, and to about 0.03 electron. In our tests an imbalance of under 0.2 electron followed the gradient poorly."]}, "run_times": {"this_property": ["r²SCAN+rVV10 single point with electric field gradients (16 atoms, 60 k-points): 17 s on 16 vCPUs (Intel Xeon).", "r²SCAN+rVV10 single point (16 atoms, 60 k-points): 23 s on 16 vCPUs (Intel Xeon).", "Together these used 11 vCPU-minutes."]}}